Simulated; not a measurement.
{"formula": "Tb2FeGa8", "space_group": "P4/mmm", "property": "orbital make-up of the electronic states", "method": {"name": "r²SCAN, with Löwdin's projections of the states", "program": "our DFT code", "known_error": "In our tests on 61 crystals, our DFT code and VASP agreed within 0.05 eV on a centre and 1 point on a share nine times in ten, but another choice of orbitals often changes a share by 10 to 60% of itself, and typically moves a centre by 0.1 eV, or by 0.3 for an early metal's d and 0.7 for a metal's p."}, "notes": ["Our DFT code projects the states on free atoms' orbitals, made orthogonal by Löwdin's method, and our own script averages over energy, so counts and shares are approximate.", "A shell's centre is the mean energy of the middle 80% of its filled states, over all its element's atoms, and its marks are the means around their 10% and 90% points. Its count includes its share of the bonds, so a formally empty shell has one too.", "Energies are from the Fermi level, and states are counted down to −12 eV, or −17 for Tb 5d, Ga 4s and Ga 4p. A shell may have gaps between its marks, so its centre is a mean and needn't be a level. Weight in a distant band can pull a mark far out, and the centre too.", "Densities of states are of both spins, and are converged to about 5%, except beside narrow peaks and in dips. Those at the Fermi level are averaged over about 0.1 eV, so beside a steep edge they take in its tail.", "The rest of the states lies in shells that aren't named, such as most elements' outer s, or in no orbital, as between the atoms. Most metals' empty p shells aren't projected on, so their neighbours' counts and shares take in part of that weight.", "The d shell of Tb is wide enough to take in part of the neighbours' states, so its weight in the filled states and at the Fermi level can be too high.", "The remaining notes are on the crystal's structure and ground state.", "Tb is calculated as trivalent, with its 4f electrons held in the core, so their moment and levels are left out. Its PAW file is pslibrary's, regenerated with an added f projector that was set by agreement with VASP.", "r²SCAN puts the magnetic metals Cr, Fe and Co too low in energy beside many of their compounds, so one that has been made can seem unstable, most of all where that element is among its competing phases.", "r²SCAN can give a metal moments that are too large, or that the real one lacks, and can choose the wrong order."], "values": {"filled_shells": {"Tb 5d": {"electrons_per_atom": 2.6, "centre_eV": -2.84, "lower_mark_eV": -6.9, "upper_mark_eV": -0.6}, "Fe 3d": {"electrons_per_atom": 6.9, "centre_eV": -2.33, "lower_mark_eV": -4.0, "upper_mark_eV": -0.7}, "Ga 4s": {"electrons_per_atom": 1.1, "centre_eV": -6.36, "lower_mark_eV": -9.4, "upper_mark_eV": -2.6}, "Ga 4p": {"electrons_per_atom": 1.9, "centre_eV": -3.44, "lower_mark_eV": -8.1, "upper_mark_eV": -0.9}}, "states_at_the_fermi_level_per_eV_per_atom": 0.32, "mean_states_per_eV_per_atom_in_ranges_from_the_fermi_level": {"−1.5 to 0 eV": 0.45, "−0.3 to 0 eV": 0.3, "0 to 0.3 eV": 0.35, "0 to 1.5 eV": 0.4}, "shares_at_the_fermi_level_percent": {"Ga 4p": 40, "Fe 3d": 25, "Tb 5d": 19, "Ga 4s": 13, "the rest": 3}, "states_at_the_fermi_level_per_eV_per_atom_of_its_element": {"Tb 5d": 0.34, "Fe 3d": 0.87, "Ga 4s": 0.059, "Ga 4p": 0.18}}, "structure": {"cell": {"a": 4.221, "c": 11.127}, "sites": [["Tb", "2g", 0, 0, 0.3075], ["Fe", "1a", 0, 0, 0], ["Ga", "2e", 0, 0.5, 0.5], ["Ga", "2h", 0.5, 0.5, 0.3059], ["Ga", "4i", 0, 0.5, 0.1169]], "relaxed_in": "r²SCAN", "starting_structure": "a calculated one from the Materials Project"}, "ground_state": {"method": "r²SCAN", "program": "our DFT code", "energy_above_hull_meV_per_atom": 20, "magnetic_order_without_4f_moments": "antiferromagnetic"}, "notes_on_the_results": {"notes": ["Within 1.5 eV of the Fermi level the density of states, per eV and atom and averaged over about 0.1 eV, is highest (0.77) at −1.45 eV. Within 1.5 eV of the Fermi level it is lowest (0.30) at −0.05 eV."]}, "run_times": {"this_property": ["Our DFT code, r²SCAN single point with density of states (22 atoms, 6×6×6 k-mesh, 12×12×12 k-mesh for the density of states, spin-polarised): 3.0 min on 16 vCPUs (AMD EPYC)."]}}